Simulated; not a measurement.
{"formula": "ZrSnTe4", "space_group": "Cmc2_1", "property": "refractive index and optical absorption", "method": {"name": "r²SCAN+rVV10 by independent particles, moved to HSE06's gap, without excitons, local fields, phonons or spin–orbit coupling", "program": "dft", "known_error": "In our tests on 54 crystals with direct gaps over 1.2 eV, it missed the refractive index measured below the gap by 3% on average, while Abbe numbers were about a quarter too high, and absorption near the edge was often only half the measured."}, "notes": ["Local fields would lower the index and the absorption most for light polarised perpendicular to its layers. In our tests on four layered semiconductors, that index less the one within the layers was 0.2 to 0.6 too high, so a large birefringence may be half the real one, and a small one many times too small or of the wrong sign. If p, d or f levels of Te form a band edge, spin–orbit coupling mixes them, which can brighten a weak or forbidden transition, though not one that parity forbids, and can shrink the spread between polarisations.", "Coordinates of k are in the reciprocal axes of the conventional cell."], "caution": "Some of these results are doubtful; see the notes after them.", "values": {"refractive_index_at_long_wavelengths": 3.59, "electronic_permittivity": 12.9, "refractive_index_at_589_nm": 4.25, "refractive_index_at_589_nm_by_polarisation": {"along a": 4.16, "along b": 3.84, "along c": 4.7}, "birefringence_at_long_wavelengths": 0.542, "birefringence_at_589_nm": 0.858, "abbe_number": null, "onset_of_direct_absorption_at_1_per_μm_eV": 1.07, "onset_above_band_gap_eV": 0.46, "onset_of_direct_absorption_at_10_per_μm_eV": 1.5, "direct_absorption_at_589_nm_per_μm": 20, "efficiency_of_an_ideal_solar_cell_0.5_μm_thick_by_direct_absorption_percent": 14.3}, "structure": {"cell": {"a": 4.075, "b": 16.439, "c": 11.46}, "sites": [["Zr", "4a", 0, 0.1497, 0], ["Sn", "4a", 0, 0.2754, 0.1899], ["Te", "4a", 0, 0.1099, 0.7364], ["Te", "4a", 0, 0.2256, 0.4306], ["Te", "4a", 0, 0.4, 0.6811], ["Te", "4a", 0, 0.4821, 0.4737]], "relaxed_in": "r²SCAN+rVV10", "starting_structure": "a calculated one, made by putting other elements into a structure from the Materials Project or the Crystallography Open Database and relaxing it with the learned potential PET-OMat"}, "ground_state": {"method": "r²SCAN+rVV10", "program": "dft", "energy_above_hull_meV_per_atom": 5, "magnetic_order": "none"}, "notes_on_the_results": {"notes": ["Every transition is moved up by 0.29 eV, which makes the least direct gap 0.70 eV, as in HSE06. The band gap in HSE06 is 0.62 eV, and without phonons nothing is absorbed between the two.", "The transition across r²SCAN+rVV10's least direct gap, at the zone-boundary point k = (0, 1, 0), is forbidden or nearly so: its Kane energy 2|p|²/m is under 0.01 eV. The first transition at that point whose mean Kane energy is 1 eV or more lies 0.79 eV higher.", "Direct absorption that is under 1 per μm, but can still matter in a thick piece, begins at the least direct gap of 0.70 eV.", "Some polarisation reaches 1 per μm at 1.01 eV, and at 1.27 eV all of them do, a spread of 0.26 eV. By axis, it is first reached at 1.17 eV along a, 1.27 eV along b and 1.01 eV along c.", "Up to 8 eV, the mean ε₂, smoothed, has peaks of 16 at 3.1 eV and 14 at 4.7 eV.", "Light of 589 nm lies above the direct gap, so the index there is the real part of a complex one, which we haven't tested and which can change fast with the wavelength. The mean index doesn't rise from 656 nm to 486, where it is 4.14 and 3.94, so it has no Abbe number.", "Sunlight (AM1.5G) offers 61.6 mA/cm² above the band gap of 0.62 eV, of which a film 500 nm thick on a mirror, with no reflection at its front, absorbs 45.8 by direct transitions. With only the radiative loss of a perfect absorber with that gap, a film's efficiency would be 14.3%.", "Spin–orbit coupling, which is left out, narrows the least direct gap by 0.10 eV, and may move the onsets by as much.", "The onsets share the error of HSE06's gap. In our tests on 27 semiconductors to which it gave under 1 eV, HSE06 missed the measured gap by 0.2 eV on average.", "The remaining notes are on the crystal's structure and ground state.", "In r²SCAN+rVV10, a gap as narrow as this crystal's is often half the real one, or less."]}, "run_times": {"this_property": ["HSE06 single point with band energies (12 atoms, 60 k-points, bands at 4 k-points): 47 s on 32 vCPUs (AMD EPYC).", "r²SCAN+rVV10 single point with independent-particle optics, 2 runs (12 atoms, 120 k-points): 83 s (1 k-point for the optics, 27 empty bands) and 21 min (77 empty bands) on 4 vCPUs (AMD EPYC).", "Together these used 1.9 vCPU-hours."]}}